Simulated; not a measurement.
{"formula": "InSe", "space_group": "R3m", "property": "self-trapping of a carrier as a small polaron", "of": {"carrier": "electron"}, "method": {"name": "r²SCAN+rVV10 supercell at one k-point, searched from several distortions in PBEsol, with the carrier's self-interaction avoided by taking its energy from an orbital of the distorted, neutral cell and its forces from a run with a twentieth of it, and corrected for the cell's size", "program": "VASP 6.6.1, with our DFT code for the permittivities, and pydefect 0.10.1 for the correction", "known_error": "In 34 cases in oxides and halides, of which only three were free holes, it agreed with measurement on whether a carrier traps itself."}, "notes": ["A starting distortion around a single atom was calculated for In, and for no other element."], "caution": "The crystal's structure or ground state is in some doubt; see the notes after the results.", "structure": {"cell": {"a": 4.019, "c": 25.252}, "sites": [["In", "3a", 0, 0, 0], ["In", "3a", 0, 0, 0.1103], ["Se", "3a", 0, 0, 0.2832], ["Se", "3a", 0, 0, 0.4938]], "relaxed_in": "r²SCAN+rVV10", "starting_structure": "a calculated one from the Materials Project"}, "values": {"trapping_energy_eV": 0.0}, "ground_state": {"method": "r²SCAN+rVV10", "program": "our DFT code", "energy_above_hull_meV_per_atom": 0, "magnetic_order": "none"}, "notes_on_the_results": {"notes": ["The supercell has 48 atoms, and its images lie 11.9 Å apart. In that cell, at one mean-value k-point, away from Γ, VASP relaxed five starting distortions with PBEsol, in which none bound the electron, and then the likeliest that hadn't stayed localised with r²SCAN+rVV10. In r²SCAN+rVV10, at that k-point, the undistorted cell's lowest empty orbital is 57% on Se and 43% on In, counting only what lies within spheres about the atoms, which would miss much of it if it is s-like.", "No self-trapped electron was found. Held on and around one In (one with 1 In and 3 Se neighbours), it costs 0.76 eV more than a free electron at the conduction-band bottom, and is on the verge of spreading out. So the trapping energy is given as 0. A large polaron, wider than the cell, isn't ruled out.", "The remaining notes are on the crystal's structure and ground state.", "At its size, the gap in r²SCAN+rVV10 is typically 20 to 40% too narrow, by our tests, and can be under half the real one."]}, "run_times": {"this_property": ["Our DFT code, r²SCAN single point, 2 runs (4 atoms): 4 s (100 k-points) and 9 s (392 k-points) on 4 vCPUs (AMD EPYC).", "Our DFT code, r²SCAN single point with band energies, 2 runs (4 atoms, 242 k-points): 8 s (bands at 16 k-points) and 11 s (bands at 150 k-points) on 4 vCPUs (AMD EPYC).", "Our DFT code, r²SCAN DFPT Γ-point phonons, permittivity and Born charges with their ground state (4 atoms, 242 k-points, further k-points of its own for the field's response): 24 s on 16 vCPUs (AMD EPYC).", "pydefect, finite-size charge corrections, 2 runs: 4 s each on 4 vCPUs (Intel Xeon)."]}}